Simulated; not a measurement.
{"material": "amorphous Si₀.₈Sr₀.₂O₁.₃₁N₀.₃₃ on GaN", "family": "amorphous insulators on GaN and silicon carbide", "design": {"channel": "GaN", "host": "Si", "guest": "Sr", "share": 0.2, "nitrogen": 0.2}, "what": "band alignment of amorphous Si₀.₈Sr₀.₂O₁.₃₁N₀.₃₃ on GaN(0001)", "method": "The line-up is the mean of 10 stacks in r²SCAN, and the insulator's edges are the median of 6 vibrating cells in dielectric-dependent PBE0. All were quenched with the learned potential PET-MAD. The channel's edges are HSE06's, with spin–orbit coupling. The code is our DFT code, but for the channel's lattice and spin–orbit shift and the permittivity, which are VASP's. The interfaces are abrupt, with no interlayer. A stack has a gap if r²SCAN gives it over 0.3 eV at its one k-point. The others are averaged in, and the barriers are unsound if they are the majority. The optical permittivity is from r²SCAN in VASP.", "check_against_measurements": {"summary": "Barriers for holes were compared with 18 photoemission values from three groups, mostly of simple oxides on GaN. A change of insulator within one group's values was 0.63 eV off, against 1.03 eV for predicting no change, but among the metal oxides alone it was hardly better than predicting no change. Barriers for electrons failed the same check (1.6 eV off, no better than no change), and oxynitrides, the interface's own dipole and the other properties are unchecked.", "properties": {"barrier for holes": {"bar": "missed, with an error in a change of 0.63 eV, where 0.5 was allowed and predicting no change gives 1.03", "least_change_taken_as_resolved": "0.65 eV"}}, "failed": {"barrier for electrons": "an error in a change of 1.63 eV, against a bar of 0.50 and 1.60 for predicting no change"}}, "known_limit": "Against 12 measured cases on GaN and SiC, ten of this method's conduction edges were within about 0.8 eV, as often high as low. MgO's was about 3 eV too low, and that of an oxide of Al and Ti 1.5 eV too high. So a change in the barrier for electrons between insulators was no better than predicting none.", "caveats": ["By our own rule, a cell is partly crystallised if its cations' strongest Bragg peak is over half a perfect crystal's. Glassy ones have 0.15 to 0.4 of it, and some lie between.", "The hybrid's gaps of these glasses can miss those of real films by about 2 eV either way. Silica's is 9.9 eV against a measured 8.9 (Afanas'ev and Stesmans, 2000), and MgO's barriers on GaN are 2.3 eV for holes and 0.1 for electrons, against a measured 1.2 and 2.8 (Supardan and colleagues, 2019)."], "against_photoemission": "This very pair wasn't compared. In the check's SiO₂ on GaN, the barrier for holes is within 0.1 eV of the median of 2 series of measurements (whose values span 1.2 eV). Nitrogen moves the valence edge, and this design may miss by another amount.", "percent_of_stacks_with_a_gap": 80.0, "channel_gap_ev": 3.154, "values": {"electron_barrier_ev": 2.956, "hole_barrier_ev": 0.864, "insulator_gap_ev": 6.974, "density_g_cm3": 2.853, "optical_permittivity": 2.577}, "standard_errors_of_sampling": {"electron_barrier_ev": 0.21, "hole_barrier_ev": 0.232, "insulator_gap_ev": 0.113, "density_g_cm3": 0.046, "optical_permittivity": 0.036}, "partly_crystallised_but_counted_with_the_rest": {"stacks": "0 of 10", "cells_of_the_glass": "0 of 6"}, "definitions": "The barrier for holes is the channel's valence edge less the insulator's, and that for electrons is the insulator's conduction edge less the channel's. By our own rule, the glass's valence edge passes over one filled level for every 20 anions, which in oxides usually puts it 0.2 to 0.7 eV under the highest, and with nitrogen can put it further. Its conduction edge passes over up to as many empty levels that are spread over fewer than ten atoms.", "run_times": ["r²SCAN and HSE06 on the channel's crystal in our DFT code (4 atoms): 11 s on 16 vCPUs (Intel Xeon).", "melt, quench and vibrations of the glass with PET-MAD, 6 runs (116 atoms): 1,119 to 1,646 s each on 4 vCPUs (AMD EPYC, Intel Xeon).", "r²SCAN relaxation of the glass in our DFT code, 6 runs (116 atoms): 174 to 798 s each on 16 vCPUs (Intel Xeon).", "levels of the glass in our DFT code, once with HSE06 and twice with dielectric-dependent PBE0, 6 runs (116 atoms): 270 to 473 s each on 16 vCPUs (AMD EPYC, Intel Xeon).", "melt and quench of the insulator on the channel with PET-MAD, 10 runs (295 atoms): 557 to 1,597 s each on 16 vCPUs (AMD EPYC, Intel Xeon).", "r²SCAN relaxation of the stack in our DFT code, 10 runs (385 atoms): 408 to 1,336 s each on 16 vCPUs (Intel Xeon)."]}